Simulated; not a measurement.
{"material": "amorphous Si₅₂H₃₈O₁₀ at 1.826 g/cm³", "family": "covalent amorphous films", "design": {"base": "Si", "second": "H", "second_percent": 38, "third": "O", "third_percent": 10, "fourth": null, "fourth_percent": 0, "packing": 85}, "nominal_atomic_percent": {"H": 38.0, "O": 10.0, "Si": 52.0}, "method": "One cell of this glass, which learned potentials quenched from the melt and DFT then relaxed. One cell's values scatter about the glass's. Springs hindered gas molecules from forming while it was hot, and O from bonding to C or H. The density is an input. So fast a quench leaves far more dangling bonds than a real film has, and the composition may really crystallise or unmix. VASP then calculated the cells in r²SCAN+rVV10 at one k-point, without spin. A cell counts as relaxed if no force is over 0.15 eV/Å. A learned potential proposes how the ions follow a strain or a field, and directions in which it slides are pinned. That can leave one cell's modulus a fifth too high. The moduli are Voigt's averages, an upper bound. Neighbours are counted within 0.4 Å of the sum of their covalent radii but not across four-membered rings, and their means are over the atoms other than hydrogen. The mean bond length averages each kind of bond's median, and leaves out bonds to hydrogen. The formation energy is from the elements' crystals and molecules, whose runs had their own cutoff and k-meshes, with no correction. The electrons' responses are plain r²SCAN's. The spectrum is of independent electrons on a finer mesh, with the empty bands raised by HSE06's shift. The index is at 633 nm, from ε∞ in a finite field, with that spectrum's dispersion. A defect's absorption can pull a cell's index below √ε∞.", "check_against_measurements": {"summary": "Against measurements on deposited films, at their measured densities, this method's mean error, and its root-mean-square error in a change, were: Young's modulus 15% high and 31% (9 cases, and 4 with no value); index 31% high and 76% (10 cases, and 7 with no value); dielectric constant κ 4% low and 23% (13 cases, and 1 with no value). Over amorphous materials of all sorts, they were 1% high and 2% for 50 bond lengths, and 1% high and 13% for 53 coordination numbers. The index did no better than predicting no change. No formation energy or thermal conductivity was compared.", "properties": {"Young's modulus": {"bar": "missed, with an error in a change of 31%, against a bar of 22% and 143% for predicting no change", "least_change_taken_as_resolved": "37%"}, "dielectric constant κ": {"bar": "missed, with an error in a change of 23%, against a bar of 15% and 40% for predicting no change", "least_change_taken_as_resolved": "27%"}, "mean bond length": {"bar": "missed, with an error in a change of 2.7% among films, against a bar of 2% and 22% for predicting no change", "least_change_taken_as_resolved": "4%"}, "mean coordination number": {"bar": "missed, with an error in a change of 13% (15% among films), against a bar of 10% and 69% for predicting no change", "least_change_taken_as_resolved": "17%"}}, "failed": {"refractive index": "an error in a change of 76%, against a bar of 3.5% and 18% for predicting no change"}}, "atoms_in_the_cell": {"H": 52, "O": 13, "Si": 71}, "density_g_per_cm3": 1.826, "youngs_modulus_gpa": 46.707, "mean_coordination": 3.679, "mean_bond_length_angstrom": 2.197, "formation_energy_ev_per_atom": -0.274, "pressure_gpa": 1.474, "static_dielectric_constant": 7.44, "refractive_index": 2.745, "bulk_modulus_gpa": 31.089, "shear_modulus_gpa": 18.689, "electronic_dielectric_constant": 6.07, "hse06_gap_between_levels_at_gamma_ev": 1.529, "failures": [], "structure_from_the_learned_potential": {"cubic_cell_side_angstrom": 12.704, "positions_angstrom": {"H": [[9.448, 10.588, 8.017], [7.426, 5.324, 7.523], [5.686, 11.086, 8.391], [12.343, 5.417, 8.827], [4.651, 6.215, 5.058], [1.377, 4.723, 5.983], [5.467, 3.96, 6.58], [1.232, 6.517, 7.358], [6.365, 9.066, 6.037], [2.674, 5.617, 8.968], [5.289, 1.394, 1.199], [2.009, 10.302, 4.748], [4.895, 7.717, 10.624], [11.407, 5.158, 10.839], [9.652, 1.623, 9.685], [4.79, 8.056, 0.281], [11.489, 1.337, 2.639], [1.825, 12.441, 4.567], [9.694, 1.02, 1.744], [9.811, 4.577, 2.028], [6.033, 0.796, 7.477], [8.064, 2.697, 11.119], [10.33, 3.056, 10.781], [3.583, 1.369, 4.879], [4.613, 3.879, 4.493], [9.333, 8.441, 2.296], [6.626, 4.476, 10.474], [8.301, 8.653, 8.094], [0.984, 7.029, 9.48], [3.135, 3.404, 6.486], [8.503, 8.41, 10.599], [6.817, 6.874, 5.21], [5.03, 5.795, 9.341], [4.241, 9.935, 5.025], [6.926, 6.196, 11.433], [9.063, 6.198, 2.897], [5.029, 1.966, 3.477], [8.362, 0.79, 0.022], [7.84, 0.385, 8.734], [11.638, 1.851, 9.488], [6.219, 0.002, 4.085], [9.053, 5.069, 11.096], [9.272, 0.507, 5.929], [2.458, 8.851, 6.616], [7.046, 9.919, 9.913], [3.472, 11.163, 7.371], [4.746, 9.932, 0.106], [12.019, 12.649, 3.772], [0.431, 2.572, 7.934], [3.655, 8.484, 8.732], [9.267, 6.529, 7.815], [8.002, 11.211, 6.261]], "O": [[7.631, 4.492, 3.466], [7.823, 3.392, 5.927], [5.67, 4.193, 1.777], [1.272, 1.951, 5.665], [7.603, 3.075, 8.607], [7.896, 5.235, 0.864], [9.156, 2.4, 3.836], [7.803, 2.66, 1.588], [11.693, 3.263, 6.019], [9.736, 4.2, 7.511], [11.861, 0.699, 6.701], [9.834, 4.712, 4.935], [11.637, 5.851, 6.489]], "Si": [[10.311, 4.37, 11.44], [5.786, 12.33, 11.393], [8.924, 10.521, 0.226], [4.8, 1.3, 8.143], [4.171, 9.814, 3.539], [3.06, 12.579, 7.561], [7.531, 12.403, 3.445], [0.815, 7.311, 10.933], [3.988, 5.191, 4.206], [7.01, 3.083, 10.162], [11.612, 9.886, 10.12], [8.578, 1.562, 2.535], [0.935, 3.864, 2.889], [3.633, 11.839, 2.375], [7.087, 8.318, 4.972], [0.879, 11.0, 10.754], [11.597, 8.561, 8.184], [9.386, 8.415, 5.189], [0.835, 1.749, 0.26], [10.794, 4.203, 1.006], [1.258, 12.536, 9.029], [3.298, 4.591, 0.278], [9.873, 7.375, 3.208], [12.251, 10.042, 6.518], [0.315, 12.176, 0.01], [10.735, 4.551, 6.27], [8.961, 0.323, 9.704], [0.41, 1.958, 9.484], [4.311, 1.399, 2.32], [12.1, 7.369, 2.587], [12.153, 12.041, 7.652], [12.626, 2.083, 6.501], [1.412, 11.272, 1.871], [12.523, 6.455, 7.783], [1.703, 5.219, 4.626], [1.842, 9.179, 0.967], [1.183, 7.442, 4.066], [8.101, 4.03, 7.414], [5.166, 1.672, 10.414], [12.027, 2.491, 1.896], [11.125, 11.096, 1.009], [11.984, 11.296, 3.15], [6.253, 8.987, 2.919], [2.544, 2.757, 1.579], [3.917, 4.831, 9.176], [4.325, 3.444, 7.357], [1.314, 3.226, 11.17], [7.262, 4.161, 1.9], [5.73, 10.607, 9.796], [12.214, 8.986, 0.935], [5.681, 7.442, 1.294], [2.965, 7.967, 2.615], [7.183, 10.77, 1.814], [7.467, 6.625, 0.049], [2.219, 9.168, 11.367], [4.595, 5.506, 1.97], [1.284, 5.404, 12.169], [1.46, 9.203, 5.572], [9.468, 7.953, 7.495], [0.006, 5.447, 1.404], [8.899, 11.916, 5.308], [5.137, 11.262, 0.654], [10.631, 10.38, 4.887], [10.316, 11.387, 8.919], [4.157, 8.881, 10.079], [9.052, 8.271, 11.979], [11.403, 8.164, 11.651], [2.405, 0.732, 5.491], [8.586, 3.745, 4.529], [8.097, 12.406, 11.751], [3.662, 3.394, 11.001]]}}, "structure_relaxed_by_dft": {"cubic_cell_side_angstrom": 12.704, "positions_angstrom": {"H": [[9.453, 10.609, 8.008], [7.389, 5.318, 7.528], [5.704, 11.098, 8.429], [12.346, 5.414, 8.81], [4.642, 6.246, 5.074], [1.397, 4.763, 6.005], [5.444, 3.934, 6.588], [1.233, 6.538, 7.365], [6.362, 9.12, 6.019], [2.684, 5.632, 9.021], [5.343, 1.384, 1.211], [1.96, 10.335, 4.71], [4.898, 7.695, 10.628], [11.436, 5.121, 10.827], [9.643, 1.624, 9.7], [4.862, 8.067, 0.253], [11.469, 1.325, 2.615], [1.811, 12.462, 4.568], [9.696, 1.037, 1.7], [9.802, 4.627, 2.01], [6.036, 0.807, 7.49], [8.089, 2.69, 11.103], [10.328, 3.024, 10.772], [3.571, 1.404, 4.902], [4.609, 3.881, 4.553], [9.292, 8.446, 2.285], [6.63, 4.467, 10.458], [8.289, 8.74, 8.024], [0.991, 7.029, 9.494], [3.084, 3.407, 6.556], [8.518, 8.39, 10.559], [6.842, 6.898, 5.242], [5.068, 5.79, 9.342], [4.193, 9.85, 4.989], [6.968, 6.202, 11.381], [9.022, 6.202, 2.901], [5.05, 1.984, 3.508], [8.387, 0.778, 0.014], [7.841, 0.362, 8.713], [11.641, 1.818, 9.549], [6.214, 12.701, 4.054], [9.068, 5.073, 11.03], [9.26, 0.533, 5.923], [2.458, 8.88, 6.577], [7.056, 9.922, 9.984], [3.506, 11.134, 7.372], [4.724, 9.928, 0.117], [12.016, 12.686, 3.8], [0.469, 2.581, 7.989], [3.645, 8.494, 8.743], [9.181, 6.559, 7.78], [8.002, 11.222, 6.257]], "O": [[7.642, 4.49, 3.432], [7.824, 3.413, 5.902], [5.654, 4.204, 1.756], [1.269, 1.934, 5.723], [7.601, 3.061, 8.592], [7.908, 5.196, 0.809], [9.152, 2.389, 3.806], [7.775, 2.644, 1.57], [11.717, 3.278, 6.081], [9.721, 4.235, 7.494], [11.842, 0.709, 6.757], [9.866, 4.689, 4.9], [11.63, 5.875, 6.471]], "Si": [[10.309, 4.354, 11.415], [5.771, 12.327, 11.423], [8.915, 10.492, 0.218], [4.803, 1.295, 8.17], [4.151, 9.738, 3.503], [3.083, 12.548, 7.572], [7.535, 12.395, 3.428], [0.815, 7.306, 10.949], [4.02, 5.199, 4.209], [7.027, 3.076, 10.15], [11.618, 9.869, 10.112], [8.573, 1.549, 2.503], [0.963, 3.842, 2.903], [3.648, 11.839, 2.411], [7.088, 8.345, 4.973], [0.881, 10.987, 10.761], [11.576, 8.56, 8.164], [9.39, 8.451, 5.161], [0.836, 1.761, 0.278], [10.765, 4.194, 0.992], [1.268, 12.511, 9.03], [3.304, 4.606, 0.306], [9.845, 7.377, 3.189], [12.248, 10.051, 6.508], [0.286, 12.173, 0.015], [10.736, 4.563, 6.261], [8.945, 0.323, 9.706], [0.417, 1.925, 9.554], [4.358, 1.405, 2.334], [12.076, 7.363, 2.582], [12.144, 12.034, 7.676], [12.625, 2.081, 6.556], [1.426, 11.288, 1.879], [12.515, 6.463, 7.768], [1.721, 5.224, 4.633], [1.833, 9.184, 0.994], [1.17, 7.44, 4.049], [8.087, 4.035, 7.4], [5.173, 1.667, 10.441], [12.012, 2.501, 1.912], [11.095, 11.101, 1.003], [11.98, 11.349, 3.128], [6.259, 8.96, 2.901], [2.58, 2.754, 1.584], [3.932, 4.846, 9.205], [4.305, 3.44, 7.39], [1.344, 3.248, 11.185], [7.244, 4.151, 1.87], [5.734, 10.596, 9.829], [12.216, 8.994, 0.943], [5.736, 7.422, 1.262], [2.952, 7.867, 2.554], [7.177, 10.755, 1.808], [7.497, 6.598, 0.013], [2.228, 9.163, 11.399], [4.596, 5.559, 1.984], [1.272, 5.395, 12.194], [1.447, 9.214, 5.536], [9.436, 7.977, 7.462], [12.694, 5.42, 1.423], [8.903, 11.932, 5.302], [5.117, 11.253, 0.673], [10.639, 10.411, 4.868], [10.311, 11.379, 8.943], [4.158, 8.868, 10.095], [9.062, 8.24, 11.944], [11.409, 8.16, 11.662], [2.407, 0.732, 5.512], [8.594, 3.741, 4.501], [8.088, 12.387, 11.756], [3.695, 3.409, 11.036]]}}, "run_times": ["melt and quenches on learned NEPs in LAMMPS, and an anneal on PET-MAD-S 1.6, 6 runs (136 to 138 atoms): 6,811 to 7,817 s each on 4 vCPUs (AMD EPYC).", "r²SCAN+rVV10 relaxation in VASP, 6 runs (136 to 138 atoms): 667 to 2,344 s each on 16 vCPUs (AMD EPYC, Intel Xeon).", "r²SCAN response to a field in VASP, 4 runs (136 to 138 atoms): 1,560 to 3,112 s each on 16 vCPUs (AMD EPYC).", "r²SCAN+rVV10 force constants in VASP, 4 runs (136 to 138 atoms): 840 to 1,580 s each on 16 vCPUs (AMD EPYC, Intel Xeon).", "r²SCAN+rVV10 elastic constants in VASP, 6 runs (136 to 138 atoms): 1,095 to 2,507 s each on 16 vCPUs (AMD EPYC, Intel Xeon).", "HSE06 levels in VASP, 4 runs (136 to 138 atoms): 105 to 169 s each on 16 vCPUs (AMD EPYC, Intel Xeon).", "r²SCAN optical spectrum in VASP, 4 runs (136 to 138 atoms): 496 to 952 s each on 16 vCPUs (AMD EPYC, Intel Xeon)."]}